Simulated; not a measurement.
{"formula": "Rb4La3PuSe8", "space_group": "R-3m", "property": "relaxed structure and formation energy", "method": {"name": "r²SCAN+rVV10", "program": "dft", "known_error": "On compounds of Pa to Cm in our tests, with or without rVV10, it missed over 50 measured formation enthalpies by 0.07 to 0.08 eV per atom and 147 volumes by 2.2% on average."}, "notes": ["A learned potential took the relaxation's first steps, and DFT finished it. No distortion of lower symmetry was looked for, except any that an order of spins or orbitals brings, so the crystal may be unstable against one.", "The values with spin–orbit coupling rest on a further run, with no atom moved and the spins started along c. All the others leave it out. With Pa to Cm we haven't tested the coupling's effect on the formation energy against measurement, and it can differ much between functionals and between programs.", "The hull is built from a list of measured and predicted phases of these elements, in the same method. Most of those were relaxed by a learned potential and then loosely by DFT, which in a few left the potential's cell as it was.", "In our tests the cohesive energies of Th to Cm missed by up to 1 eV per atom.", "The density takes Pu's mass number as 244.", "A label such as Rb1 counts that element's sites, in the structure's order.", "The formation energy is relative to bcc Rb, double hcp La, distorted δ-Pu (not its usual form, antiferromagnetic in r²SCAN+rVV10, unlike the real metal) and trigonal Se.", "Our list of phases has no other structure of this formula, so none was compared.", "A partly filled 5f shell has several states in r²SCAN, and a calculation can end in one that is up to 0.1 eV per atom above the lowest, with another gap and another ranking of the magnetic orders.", "The moments on plutonium are the spins alone, without the orbital moment, which opposes the spin and is usually as large or larger. The real moments on plutonium, and their order, may be quite different, or they may vanish. With five 5f electrons plutonium's real moment is about 1 μB at most, and with six it is zero, so a larger spin here doesn't mean a larger real moment.", "Plutonium has no stable isotope, so this crystal is radioactive.", "Whether the band gap is direct is left open, since the calculated cell is nearly 4 copies of a smaller one, whose bands it folds together. r²SCAN puts the filled 5f levels of plutonium too high and the empty ones too low, so the real gap may be much wider than r²SCAN's.", "With spin–orbit coupling a gap in r²SCAN+rVV10 is usually too narrow, so it needn't be nearer the real one than the gap without.", "r²SCAN+rVV10 can choose the wrong magnetic order, or give one to a crystal that really has none."], "caution": "Some of these results are doubtful; see the notes after them.", "values": {"formation_energy_eV_per_atom": -2.02, "energy_above_hull_meV_per_atom": 1, "cohesive_energy_eV_per_atom": 4.6, "band_gap_eV": 0.96, "density_g_per_cm3": 5.11, "volume_Å3_per_atom": 33.18, "magnetic_order": "ferromagnetic", "kind_of_order_is_decided_in_this_method": false, "net_moment_μB_per_formula_unit": 5.0, "formation_energy_with_spin_orbit_eV_per_atom": -2.014, "band_gap_with_spin_orbit_eV": 0.83, "dimensions_of_bonding": 3, "is_polar": false, "nearest_neighbours_Å": {"Pu–Se": 2.97, "La–Se": 3.02, "Rb–Se": 3.44}, "neighbours": {"Rb1": "6 Se at 3.49 Å [RbSe₆ octahedron, angles 80 to 100°]", "Rb2": "6 Se at 3.44 Å [RbSe₆ octahedron, angles 78 to 102°]", "La": "6 Se at 3.02 Å [LaSe₆ octahedron, angles 84 to 96°]", "Pu": "6 Se at 2.97 Å [PuSe₆ octahedron, angles 86 to 94°]", "Se1": "3 La at 3.02 Å and 3 Rb at 3.44 Å", "Se2": "1 Pu at 2.97 Å, 2 La at 3.02 Å and 3 Rb (2 at 3.44 and 1 at 3.49 Å)"}, "lowest_mixture_of_other_formulas": [{"formula": "RbLaSe2", "space_group": "R-3m", "share_of_atoms": 0.75, "formation_energy_eV_per_atom": -2.088, "structure_is_from": "the Materials Project"}, {"formula": "RbPuSe2", "space_group": "R-3m", "share_of_atoms": 0.25, "formation_energy_eV_per_atom": -1.82, "structure_is_by_analogy": true}], "energy_above_that_mixture_meV_per_atom": 1}, "structure": {"cell": {"a": 8.824, "c": 23.618}, "sites": [["Rb", "3a", 0, 0, 0], ["Rb", "9e", 0.5, 0, 0], ["La", "9d", 0.5, 0, 0.5], ["Pu", "3b", 0, 0, 0.5], ["Se", "6c", 0, 0, 0.2353], ["Se", "18h", 0.1638, 0.8362, 0.5676]], "relaxed_in": "r²SCAN+rVV10", "before_relaxation": {"source": "a calculated one from the Alexandria database", "space_group": "R-3m", "cell": {"a": 8.898, "c": 23.922}, "sites": [["Rb", "3a", 0, 0, 0], ["Rb", "9e", 0.5, 0, 0], ["La", "9d", 0.5, 0, 0.5], ["Pu", "3b", 0, 0, 0.5], ["Se", "6c", 0, 0, 0.2342], ["Se", "18h", 0.1634, 0.8366, 0.5662]]}}, "notes_on_the_results": {"notes": ["Through its 6 Se, La shares edges with 4 La and 2 Pu. Through its 6 Se, Pu shares edges with 6 La. That count leaves out Rb.", "The magnetic order is undecided, since the lowest states are too close to rank with confidence."]}, "run_times": {"relaxation_and_ground_state": ["The learned potential PET-OMat, first guess at the structure, which DFT may not use (16 atoms): 9 s on 4 vCPUs (Intel Xeon).", "r²SCAN+rVV10 single point, 2 runs (16 atoms, spin-polarised): 81 s (3×3×3 k-mesh, light settings) and 2.4 min (25 k-points) on 4 vCPUs (Intel Xeon).", "r²SCAN+rVV10 single point, 17 runs (spin-polarised): from 27 s (16 atoms, 3×3×3 k-mesh, light settings) to 28 min (32 atoms, 36 k-points) on 16 vCPUs, summing to 55 min.", "r²SCAN+rVV10 relaxation, 3 runs (spin-polarised): from 3.6 min (16 atoms, 108 k-points, 5 steps) to 8.7 min (32 atoms, 24 k-points, 4 steps) on 16 vCPUs (Intel Xeon), summing to 17 min.", "r²SCAN+rVV10 relaxation (32 atoms, 18 k-points, spin-polarised, 2 steps): 19 min on 32 vCPUs (Intel Xeon).", "r²SCAN+rVV10 relaxation, with its SCF unconverged (32 atoms, 18 k-points, spin-polarised): 9.6 min on 16 vCPUs (Intel Xeon).", "r²SCAN+rVV10 single point with band energies, 3 runs (16 atoms, spin-polarised): from 61 s (3×3×3 k-mesh, bands at 15 k-points) to 2.3 min (72 k-points, bands at 69 k-points) on 16 vCPUs (Intel Xeon), summing to 4.8 min.", "r²SCAN+rVV10+SOC single point with band energies, 2 runs (16 atoms, 3×3×3 k-mesh): 10 min (bands at 15 k-points) and 40 min (with a search for the band edges over many further k-points) on 16 vCPUs (Intel Xeon).", "Together these used 47 vCPU-hours."]}}